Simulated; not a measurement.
{"fragment": "CCH2CH2CHCCH2CHC", "formula": "C8H8", "face": "Ir(211)", "about": "Part of a network of reactions for the thermal atomic layer deposition of Ir on itself. The slab was cut from the crystal at rev-vdW-DF2's lattice (a = 3.859 Å), and is 8.5 Å thick, with its lowest 50% of atoms held. It has (111) terraces three atoms wide, between (100) steps. In rev-vdW-DF2's tests of this slab with Cl, CO and an adatom, a finer k-mesh than the energies' moved an energy of adsorption by up to 0.008 eV (0.4%), a wider cell (where the site was the same) by 0.009 eV (0.5%), and more held layers by 0.02 eV (1.2%), where the percentages are of those energies' mean size.", "method": "Plane-wave PAW DFT. rev-vdW-DF2 made the structures and vibrations, from starts that learned potentials proposed, and r²SCAN+rVV10, optB88-vdW and RPBE are single points on those structures. optB88-vdW is close kin to rev-vdW-DF2, so their agreement shows little, and RPBE has no dispersion, so it binds large fragments too weakly. A star marks what is adsorbed. Each fragment is alone in its cell on a clean face, where a film that grows is crowded and rough. Energies are electronic, with no zero-point energy unless they say so. The slab is Ir72, with its lowest 36 atoms held, in a cell of 1.09 nm² by 25 Å, with a dipole correction. Its k-mesh is 2×2 shifted for structures and 3×3 shifted for energies, which are extrapolated from a Gaussian smearing of 0.2 eV. Each energy had a search for lower electronic states. rev-vdW-DF2's also tested for a magnet, and the other methods have spin only where it found one. Free molecules and solids were relaxed in rev-vdW-DF2 too, in cells and meshes of their own, and each method has one cutoff for them and the slab. Atoms count as bonded within 1.22 times the sum of their covalent radii plus 0.1 Å, and hollows of different stacking aren't told apart. Wavenumbers are with the slab held still, so by the reduced mass the stretch of a bond to one of its atoms is too low, by up to about half where that atom is much the lighter.", "search": "The learned potential PET-MAD relaxed 112 starts, which were made by docking it at random sites. It then tried 96 changes to the lowest. Another learned potential relaxed 144 more starts. DFT relaxed 5 of the proposed structures.", "known_errors": ["Against 9 binding energies of H, O and small molecules on Ru, Rh and Ir, derived from measurements, the mean absolute error was 0.33 eV (29% of the mean size) in rev-vdW-DF2, 0.49 (43%) in r²SCAN+rVV10, 0.33 (29%) in optB88-vdW and 0.29 (25%) in RPBE. In rev-vdW-DF2, all of them were too strong. RPBE's error is mostly that of NH₃ and two alkanes, which it binds too weakly or not at all. In rev-vdW-DF2, 7 differences between them of over 0.2 eV (0.61 on average) were 25% off, and 100% had the right sign. So rev-vdW-DF2 missed our pass mark (0.2 eV and 25%, with differences under 50% off and 85% right in sign). Trends between faces are barely tested. No measured case had a halogen, a precursor or a large ligand, or was on Mo or a compound.", "A random 75 early fragments were searched again, about three times as hard and from another seed. In rev-vdW-DF2 that found a state over 0.1 eV lower (3% of a mean formation energy) in 6 of them, by at most 0.8 eV. The larger ones among them had had about 50 to 65 starts on PET-MAD, where later ones have 112."], "first_starts_that_became_something_else_on_PET-MAD": {"cyclo[C(CH2CHC)CCH2CH2CH]*": 5, "cyclo[C(CHC)CCHCH2CH2CH2]*": 3, "cyclo[CCCH2CH2CHCCH2CH]*": 2, "CCH2CH2CCCH2CHC* + H*": 2, "others": 8}, "formation_energy_eV": {"reaction": "8 CH4(g) → CCH2CH2CHCCH2CHC* + 12 H2(g)", "rev-vdW-DF2": 5.91, "r²SCAN+rVV10": 6.49, "optB88-vdW": 6.13, "RPBE": 8.8, "range": "2.89 eV, 42% of their mean size (0.58 eV without RPBE)", "signs": "agree"}, "in_rev-vdW-DF2": {"bonded": "C to 3 Ir (×2); C to 1 Ir (×2); C to 2 Ir", "bonds_to_the_slab_Å": {"C1–Ir(s)": [2.0, 2.01, 2.09], "C2–Ir(s)": [2.3], "C7–Ir(s)": [2.03, 2.24], "C8–Ir(s)": [2.16], "C16–Ir(s)": [2.01, 2.02, 2.04]}, "own_bonds_Å": {"C1–C2": 1.41, "C2–C4": 1.53, "C4–C7": 1.54, "C7–C8": 1.44, "C8–C10": 1.52, "C10–C13": 1.54, "C13–C16": 1.51}, "bader_charge_e": -0.75, "bader_charges_e": {"C1": -0.37, "C2": -0.05, "C4": 0.04, "C7": -0.21, "C8": -0.1, "C10": 0.06, "C13": 0.05, "C16": -0.39}, "work_function_eV": {"clean": 5.53, "with_it": 4.51}, "d_band_centre_of_the_bonded_atoms_when_clean_eV": -2.11, "largest_move_of_a_slab_atom_Å": 0.17, "wavenumbers_cm-1": "114 167 217 228 274 292 340 384 406 436 440 451 502 524 543 615 708 772 814 841 880 909 930 956 1001 1016 1067 1123 1148 1168 1220 1243 1246 1255 1266 1361 1375 1404 1412 1416 2902 2910 2915 2921 2947 2963 2972 3022", "poses_and_their_eV_above_it_on_the_structures_mesh": [["C to 3 Ir (×2); C to 1 Ir (×2); C to 2 Ir", 0.0], ["C to 3 Ir (×2); C to 1 Ir (×2); C to 2 Ir", 0.03], ["C to 3 Ir; C to 1 Ir (×2); C to 2 Ir; C to 4 Ir", 0.04], ["C to 3 Ir (×2); C to 1 Ir (×2); C to 2 Ir", 0.21], ["C to 3 Ir (×2); C to 2 Ir; C to 1 Ir", 0.23]], "structure_Å": "C1 0.00 0.00 0.30; C2 0.79 -0.52 1.35; H3 1.13 0.21 2.09; C4 0.82 -1.96 1.86; H5 1.79 -2.41 1.59; H6 0.82 -1.89 2.97; C7 -0.30 -2.95 1.50; C8 -1.54 -2.79 2.22; H9 -1.58 -1.84 2.78; C10 -2.57 -3.77 2.73; H11 -2.46 -3.93 3.82; H12 -2.48 -4.74 2.22; C13 -3.94 -3.12 2.42; H14 -4.12 -2.27 3.10; H15 -4.78 -3.83 2.55; C16 -3.86 -2.61 1.00; Ir(s) -0.66 -0.86 -1.38; Ir(s) 1.88 0.01 -0.61; Ir(s) -0.31 1.78 -0.59; Ir(s) -2.02 -2.57 0.13; Ir(s) 0.04 -4.35 0.08; Ir(s) -4.57 -3.51 -0.67; Ir(s) -4.25 -0.87 0.07"}, "run_times": ["a search for a fragment's poses with the learned potential PET-MAD (88 atoms): 834 s on 16 vCPUs (AMD EPYC).", "relaxations with a learned potential, and not DFT (88 atoms): 34 s on one shared H100.", "rev-vdW-DF2 relaxation of a slab, 6 runs (72 to 88 atoms): 37 to 332 s each on 16 vCPUs (AMD EPYC, Intel Xeon).", "rev-vdW-DF2 single point on a slab, with a search for lower electronic states, 3 runs (72 to 88 atoms): 23 to 400 s each on 16 vCPUs (AMD EPYC).", "r²SCAN+rVV10 single point on a slab, with a search for lower electronic states, 2 runs (72 to 88 atoms): 120 to 1,025 s each on 16 vCPUs (AMD EPYC, Intel Xeon).", "optB88-vdW single point on a slab, with a search for lower electronic states, 2 runs (72 to 88 atoms): 48 to 127 s each on 16 vCPUs (AMD EPYC, Intel Xeon).", "RPBE single point on a slab, with a search for lower electronic states, 2 runs (72 to 88 atoms): 37 to 55 s each on 16 vCPUs (AMD EPYC).", "rev-vdW-DF2 force constants of an adsorbate by finite differences in the DFT code, 3 runs (88 atoms): 464 to 1,043 s each on 16 vCPUs (AMD EPYC, Intel Xeon)."]}